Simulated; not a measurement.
{"series": "XPS shifts: oxygen vacancies in amorphous In–Ga–Zn oxide (In:Ga:Zn = 2:1:3)", "what_changes": "the site", "about": "These values are gathered from the members' own records, and the series may have further members that aren't given here. A pair of members is compared in the methods that have both. The methods disagree on it if two put it in opposite orders, each by more than any stated margin, and it's otherwise too close to tell if one is within that margin. Signs are counted likewise. A percentage is null where the mean size is within the margin. Agreement between methods doesn't show that they're right.", "quantities": [{"quantity": "the change from the perfect film in the mean initial-state shift of the O within 4 Å of the defect at charge 0, in eV", "methods_and_checks": ["Plane-wave PAW DFT in VASP 6.6.1, with the potentials In_d, Ga_d_GW, Zn, O and H, at 450 eV, in a periodic amorphous cell of about 72 metal atoms, made self-consistent at the one k-point (¼, ¼, ¼). Each run begins with a rough one in PBEsol, which in a charged cell gives a BRMIX warning, as it starts from neutral atoms. Every run is a single point at a structure that r²SCAN relaxed in our DFT code, in a cell that a learned potential had quenched. A defect's structure is a minimum from a search about one site. It needn't be the lowest there, nor its charge the stable one. The cell has one defect for about 100 O, and a uniform background cancels any charge. Its O are matched to the perfect film's by the least movement, which also names any vacant site, and a distance from the defect is from the nearest of that site and its H. r²SCAN and LAK are meta-GGAs, and HSE06 is a screened hybrid. A shift is a core electron's binding energy, as XPS sees it, less its element's mean in the perfect cell. An initial-state shift has no hole, and is that of the depth of r²SCAN's 1s level, for the metals too. A shift with the hole comes from the cost in total energy of taking an electron from one atom's O 1s, In 3d, Ga 2p or Zn 2p shell and out of the cell, while the valence electrons relax, without spin, and the atoms and the other core electrons are held. That cost less the 1s level's depth is set against its mean over eight O, or two atoms of that metal, drawn at random from the perfect cell, and the difference is added to the initial-state shift. A defect's cell is aligned with the perfect one on the levels of the half of the atoms that lie furthest from the defect. The atoms described are any hydroxyl's O, the nearest metal to any H on metal and, where electrons are trapped, the nearby metal or pair of metals whose spheres gain most s electrons in r²SCAN. Beside an H, those must also match the metals that hold the electrons in our DFT code. If that leaves no O or no metal, the most changed one is added, which is that within 4 Å whose 1s level the defect moves most, up or down. In, Ga and Zn count as bonded to O within 2.65, 2.35 and 2.5 Å, and to H within 2.45, 2.2 and 2.25, and H to O within 1.3. An initial-state shift can have the wrong sign beside a defect: in our first 450 or so defects, r²SCAN's hole added 0.4 to 1.0 eV at a hydroxyl, and took 0.3 to 1.0 eV from a metal with trapped electrons, 0.2 ± 0.1 from a hydride's metal and 0.1 ± 0.2 from an O beside a vacancy. Beside a charged defect that was alone, with no free carriers, the shifts would be roughly 0.2 eV higher for each positive charge and lower for each negative one, which can be 100% of them, and that isn't added. The few drawn atoms leave the zero of the shifts with a hole unsure by about 0.04 eV, or 8% of a shift of 0.5 eV. In five defects' cells, a cutoff of 600 eV or four k-points moved r²SCAN's shifts by at most 0.01 eV, or 2% of their mean size. Between gases, such shifts were within about 5% of those of PySCF with all electrons, though each metal had only two or three gases. No larger cell was tried, and no second code has repeated a film. Against hydroxyls' measured O 1s shifts in eight crystalline hydroxides and oxyhydroxides, r²SCAN's were 14% (0.16 eV) off on average, mostly too small, which passes our bar of 25%. LAK's and HSE06's were 12% off. In amorphous InGaZnO₄, ZnGa₂O₄ and ZnAl₂O₄, seven separations of O 1s from a metal's line, less the same in that metal's own oxide, were 92% (0.23 eV) off in r²SCAN, which misses that bar, though the sources themselves scatter by 0.1 to 0.3 eV. The shifts of metal–metal bonds in GaSe and InSe had the right sign and were 33% too small, but are too few for a test. No shift at a vacancy or a hydride was checked."], "members": [{"member": "cell 1, site 112", "note": "Its form leaves a lasting rearrangement of the film.", "r²SCAN": 0.06}, {"member": "cell 1, site 117", "note": "Its form is shallow in r²SCAN, and may ionise in a larger cell.", "r²SCAN": 0.11}, {"member": "cell 1, site 143", "note": "Its form leaves a lasting rearrangement of the film.", "r²SCAN": 0.06}, {"member": "cell 1, site 152", "note": "Its form is shallow in r²SCAN, and may ionise in a larger cell.", "r²SCAN": 0.12}, {"member": "cell 2, site 126"}, {"member": "cell 2, site 127", "note": "Its form is shallow in r²SCAN, and may ionise in a larger cell.", "r²SCAN": -0.12}, {"member": "cell 2, site 155", "note": "Its form is shallow in r²SCAN, and may ionise in a larger cell. Its form leaves a lasting rearrangement of the film.", "r²SCAN": -0.08}, {"member": "cell 2, site 161", "r²SCAN": -0.02}, {"member": "cell 3, site 121", "r²SCAN": -0.01}, {"member": "cell 3, site 151", "r²SCAN": 0.03}, {"member": "cell 3, site 74", "r²SCAN": 0.04}, {"member": "cell 4, site 109", "r²SCAN": 0.0}, {"member": "cell 4, site 117", "r²SCAN": -0.08}, {"member": "cell 4, site 155", "note": "Its form is shallow in r²SCAN, and may ionise in a larger cell.", "r²SCAN": 0.1}, {"member": "cell 4, site 84"}, {"member": "cell 5, site 106", "r²SCAN": 0.09}, {"member": "cell 5, site 154", "note": "Its form is shallow in r²SCAN, and may ionise in a larger cell. Its form leaves a lasting rearrangement of the film.", "r²SCAN": 0.1}, {"member": "cell 5, site 73", "r²SCAN": 0.05}, {"member": "cell 5, site 88", "r²SCAN": 0.09}, {"member": "cell 6, site 119", "note": "Its form is shallow in r²SCAN, and may ionise in a larger cell."}, {"member": "cell 6, site 121", "r²SCAN": 0.02}, {"member": "cell 6, site 136", "r²SCAN": 0.0}, {"member": "cell 6, site 148", "note": "Its form leaves a lasting rearrangement of the film.", "r²SCAN": 0.07}, {"member": "cell 7, site 115", "r²SCAN": 0.06}, {"member": "cell 7, site 161", "r²SCAN": 0.08}, {"member": "cell 7, site 72", "r²SCAN": 0.03}, {"member": "cell 7, site 80", "r²SCAN": 0.05}]}, {"quantity": "the change from the perfect film in the number of the cell's O with an initial-state shift of over +0.8 eV at charge 0", "methods_and_checks": ["Plane-wave PAW DFT in VASP 6.6.1, with the potentials In_d, Ga_d_GW, Zn, O and H, at 450 eV, in a periodic amorphous cell of about 72 metal atoms, made self-consistent at the one k-point (¼, ¼, ¼). Each run begins with a rough one in PBEsol, which in a charged cell gives a BRMIX warning, as it starts from neutral atoms. Every run is a single point at a structure that r²SCAN relaxed in our DFT code, in a cell that a learned potential had quenched. A defect's structure is a minimum from a search about one site. It needn't be the lowest there, nor its charge the stable one. The cell has one defect for about 100 O, and a uniform background cancels any charge. Its O are matched to the perfect film's by the least movement, which also names any vacant site, and a distance from the defect is from the nearest of that site and its H. r²SCAN and LAK are meta-GGAs, and HSE06 is a screened hybrid. A shift is a core electron's binding energy, as XPS sees it, less its element's mean in the perfect cell. An initial-state shift has no hole, and is that of the depth of r²SCAN's 1s level, for the metals too. A shift with the hole comes from the cost in total energy of taking an electron from one atom's O 1s, In 3d, Ga 2p or Zn 2p shell and out of the cell, while the valence electrons relax, without spin, and the atoms and the other core electrons are held. That cost less the 1s level's depth is set against its mean over eight O, or two atoms of that metal, drawn at random from the perfect cell, and the difference is added to the initial-state shift. A defect's cell is aligned with the perfect one on the levels of the half of the atoms that lie furthest from the defect. The atoms described are any hydroxyl's O, the nearest metal to any H on metal and, where electrons are trapped, the nearby metal or pair of metals whose spheres gain most s electrons in r²SCAN. Beside an H, those must also match the metals that hold the electrons in our DFT code. If that leaves no O or no metal, the most changed one is added, which is that within 4 Å whose 1s level the defect moves most, up or down. In, Ga and Zn count as bonded to O within 2.65, 2.35 and 2.5 Å, and to H within 2.45, 2.2 and 2.25, and H to O within 1.3. An initial-state shift can have the wrong sign beside a defect: in our first 450 or so defects, r²SCAN's hole added 0.4 to 1.0 eV at a hydroxyl, and took 0.3 to 1.0 eV from a metal with trapped electrons, 0.2 ± 0.1 from a hydride's metal and 0.1 ± 0.2 from an O beside a vacancy. Beside a charged defect that was alone, with no free carriers, the shifts would be roughly 0.2 eV higher for each positive charge and lower for each negative one, which can be 100% of them, and that isn't added. The few drawn atoms leave the zero of the shifts with a hole unsure by about 0.04 eV, or 8% of a shift of 0.5 eV. In five defects' cells, a cutoff of 600 eV or four k-points moved r²SCAN's shifts by at most 0.01 eV, or 2% of their mean size. Between gases, such shifts were within about 5% of those of PySCF with all electrons, though each metal had only two or three gases. No larger cell was tried, and no second code has repeated a film. Against hydroxyls' measured O 1s shifts in eight crystalline hydroxides and oxyhydroxides, r²SCAN's were 14% (0.16 eV) off on average, mostly too small, which passes our bar of 25%. LAK's and HSE06's were 12% off. In amorphous InGaZnO₄, ZnGa₂O₄ and ZnAl₂O₄, seven separations of O 1s from a metal's line, less the same in that metal's own oxide, were 92% (0.23 eV) off in r²SCAN, which misses that bar, though the sources themselves scatter by 0.1 to 0.3 eV. The shifts of metal–metal bonds in GaSe and InSe had the right sign and were 33% too small, but are too few for a test. No shift at a vacancy or a hydride was checked."], "members": [{"member": "cell 1, site 112", "note": "Its form leaves a lasting rearrangement of the film.", "r²SCAN": 0.0}, {"member": "cell 1, site 117", "note": "Its form is shallow in r²SCAN, and may ionise in a larger cell.", "r²SCAN": 0.0}, {"member": "cell 1, site 143", "note": "Its form leaves a lasting rearrangement of the film.", "r²SCAN": 0.0}, {"member": "cell 1, site 152", "note": "Its form is shallow in r²SCAN, and may ionise in a larger cell.", "r²SCAN": 0.0}, {"member": "cell 2, site 126", "r²SCAN": 1.0}, {"member": "cell 2, site 127", "note": "Its form is shallow in r²SCAN, and may ionise in a larger cell.", "r²SCAN": 0.0}, {"member": "cell 2, site 155", "note": "Its form is shallow in r²SCAN, and may ionise in a larger cell. Its form leaves a lasting rearrangement of the film.", "r²SCAN": 0.0}, {"member": "cell 2, site 161", "r²SCAN": 3.0}, {"member": "cell 3, site 121", "r²SCAN": 0.0}, {"member": "cell 3, site 151", "r²SCAN": 0.0}, {"member": "cell 3, site 74", "r²SCAN": 0.0}, {"member": "cell 4, site 109", "r²SCAN": 0.0}, {"member": "cell 4, site 117", "r²SCAN": 0.0}, {"member": "cell 4, site 155", "note": "Its form is shallow in r²SCAN, and may ionise in a larger cell.", "r²SCAN": 2.0}, {"member": "cell 4, site 84", "r²SCAN": 1.0}, {"member": "cell 5, site 106", "r²SCAN": 0.0}, {"member": "cell 5, site 154", "note": "Its form is shallow in r²SCAN, and may ionise in a larger cell. Its form leaves a lasting rearrangement of the film.", "r²SCAN": 0.0}, {"member": "cell 5, site 73", "r²SCAN": 0.0}, {"member": "cell 5, site 88", "r²SCAN": 0.0}, {"member": "cell 6, site 119", "note": "Its form is shallow in r²SCAN, and may ionise in a larger cell.", "r²SCAN": 1.0}, {"member": "cell 6, site 121", "r²SCAN": -1.0}, {"member": "cell 6, site 136", "r²SCAN": 0.0}, {"member": "cell 6, site 148", "note": "Its form leaves a lasting rearrangement of the film.", "r²SCAN": 1.0}, {"member": "cell 7, site 115", "r²SCAN": 0.0}, {"member": "cell 7, site 161", "r²SCAN": 1.0}, {"member": "cell 7, site 72", "r²SCAN": 0.0}, {"member": "cell 7, site 80", "r²SCAN": 1.0}]}, {"quantity": "the change from the perfect film in the mean initial-state shift of the O within 4 Å of the defect at charge +2, in eV", "methods_and_checks": ["Plane-wave PAW DFT in VASP 6.6.1, with the potentials In_d, Ga_d_GW, Zn, O and H, at 450 eV, in a periodic amorphous cell of about 72 metal atoms, made self-consistent at the one k-point (¼, ¼, ¼). Each run begins with a rough one in PBEsol, which in a charged cell gives a BRMIX warning, as it starts from neutral atoms. Every run is a single point at a structure that r²SCAN relaxed in our DFT code, in a cell that a learned potential had quenched. A defect's structure is a minimum from a search about one site. It needn't be the lowest there, nor its charge the stable one. The cell has one defect for about 100 O, and a uniform background cancels any charge. Its O are matched to the perfect film's by the least movement, which also names any vacant site, and a distance from the defect is from the nearest of that site and its H. r²SCAN and LAK are meta-GGAs, and HSE06 is a screened hybrid. A shift is a core electron's binding energy, as XPS sees it, less its element's mean in the perfect cell. An initial-state shift has no hole, and is that of the depth of r²SCAN's 1s level, for the metals too. A shift with the hole comes from the cost in total energy of taking an electron from one atom's O 1s, In 3d, Ga 2p or Zn 2p shell and out of the cell, while the valence electrons relax, without spin, and the atoms and the other core electrons are held. That cost less the 1s level's depth is set against its mean over eight O, or two atoms of that metal, drawn at random from the perfect cell, and the difference is added to the initial-state shift. A defect's cell is aligned with the perfect one on the levels of the half of the atoms that lie furthest from the defect. The atoms described are any hydroxyl's O, the nearest metal to any H on metal and, where electrons are trapped, the nearby metal or pair of metals whose spheres gain most s electrons in r²SCAN. Beside an H, those must also match the metals that hold the electrons in our DFT code. If that leaves no O or no metal, the most changed one is added, which is that within 4 Å whose 1s level the defect moves most, up or down. In, Ga and Zn count as bonded to O within 2.65, 2.35 and 2.5 Å, and to H within 2.45, 2.2 and 2.25, and H to O within 1.3. An initial-state shift can have the wrong sign beside a defect: in our first 450 or so defects, r²SCAN's hole added 0.4 to 1.0 eV at a hydroxyl, and took 0.3 to 1.0 eV from a metal with trapped electrons, 0.2 ± 0.1 from a hydride's metal and 0.1 ± 0.2 from an O beside a vacancy. Beside a charged defect that was alone, with no free carriers, the shifts would be roughly 0.2 eV higher for each positive charge and lower for each negative one, which can be 100% of them, and that isn't added. The few drawn atoms leave the zero of the shifts with a hole unsure by about 0.04 eV, or 8% of a shift of 0.5 eV. In five defects' cells, a cutoff of 600 eV or four k-points moved r²SCAN's shifts by at most 0.01 eV, or 2% of their mean size. Between gases, such shifts were within about 5% of those of PySCF with all electrons, though each metal had only two or three gases. No larger cell was tried, and no second code has repeated a film. Against hydroxyls' measured O 1s shifts in eight crystalline hydroxides and oxyhydroxides, r²SCAN's were 14% (0.16 eV) off on average, mostly too small, which passes our bar of 25%. LAK's and HSE06's were 12% off. In amorphous InGaZnO₄, ZnGa₂O₄ and ZnAl₂O₄, seven separations of O 1s from a metal's line, less the same in that metal's own oxide, were 92% (0.23 eV) off in r²SCAN, which misses that bar, though the sources themselves scatter by 0.1 to 0.3 eV. The shifts of metal–metal bonds in GaSe and InSe had the right sign and were 33% too small, but are too few for a test. No shift at a vacancy or a hydride was checked."], "members": [{"member": "cell 1, site 112", "note": "Its form leaves a lasting rearrangement of the film.", "r²SCAN": 0.11}, {"member": "cell 1, site 117", "r²SCAN": 0.28}, {"member": "cell 1, site 143", "note": "Its form lies over another that a wider search found at its site.", "r²SCAN": 0.23}, {"member": "cell 1, site 143, from a later search", "r²SCAN": 0.05}, {"member": "cell 1, site 152", "r²SCAN": 0.26}, {"member": "cell 2, site 126", "note": "Its form lies over another that a wider search found at its site.", "r²SCAN": 0.29}, {"member": "cell 2, site 127", "note": "Its form leaves a lasting rearrangement of the film.", "r²SCAN": 0.2}, {"member": "cell 2, site 155", "r²SCAN": 0.12}, {"member": "cell 2, site 161", "r²SCAN": 0.2}, {"member": "cell 3, site 121", "r²SCAN": 0.22}, {"member": "cell 3, site 135", "r²SCAN": 0.22}, {"member": "cell 3, site 151", "note": "Its form leaves a lasting rearrangement of the film.", "r²SCAN": 0.17}, {"member": "cell 3, site 74", "note": "Its form leaves a lasting rearrangement of the film. Its form lies over another that a wider search found at its site."}, {"member": "cell 4, site 109", "r²SCAN": 0.1}, {"member": "cell 4, site 117", "note": "Its form leaves a lasting rearrangement of the film.", "r²SCAN": -0.25}, {"member": "cell 4, site 155", "r²SCAN": 0.11}, {"member": "cell 4, site 84", "note": "Its form lies over another that a wider search found at its site.", "r²SCAN": 0.43}, {"member": "cell 5, site 106", "note": "Its form leaves a lasting rearrangement of the film.", "r²SCAN": 0.09}, {"member": "cell 5, site 154", "r²SCAN": 0.29}, {"member": "cell 5, site 73", "r²SCAN": 0.14}, {"member": "cell 5, site 88", "note": "Its form leaves a lasting rearrangement of the film.", "r²SCAN": 0.31}, {"member": "cell 6, site 119", "r²SCAN": 0.31}, {"member": "cell 6, site 121", "r²SCAN": 0.0}, {"member": "cell 6, site 136", "r²SCAN": 0.05}, {"member": "cell 6, site 148", "note": "Its form leaves a lasting rearrangement of the film.", "r²SCAN": 0.17}, {"member": "cell 7, site 115", "r²SCAN": 0.04}, {"member": "cell 7, site 161", "r²SCAN": 0.24}, {"member": "cell 7, site 72", "note": "Its form lies over another that a wider search found at its site.", "r²SCAN": 0.32}, {"member": "cell 7, site 72, from a later search", "note": "Its form leaves a lasting rearrangement of the film."}, {"member": "cell 7, site 80", "note": "Its form leaves a lasting rearrangement of the film. Its form lies over another that a wider search found at its site.", "r²SCAN": 0.23}]}, {"quantity": "the change from the perfect film in the number of the cell's O with an initial-state shift of over +0.8 eV at charge +2", "methods_and_checks": ["Plane-wave PAW DFT in VASP 6.6.1, with the potentials In_d, Ga_d_GW, Zn, O and H, at 450 eV, in a periodic amorphous cell of about 72 metal atoms, made self-consistent at the one k-point (¼, ¼, ¼). Each run begins with a rough one in PBEsol, which in a charged cell gives a BRMIX warning, as it starts from neutral atoms. Every run is a single point at a structure that r²SCAN relaxed in our DFT code, in a cell that a learned potential had quenched. A defect's structure is a minimum from a search about one site. It needn't be the lowest there, nor its charge the stable one. The cell has one defect for about 100 O, and a uniform background cancels any charge. Its O are matched to the perfect film's by the least movement, which also names any vacant site, and a distance from the defect is from the nearest of that site and its H. r²SCAN and LAK are meta-GGAs, and HSE06 is a screened hybrid. A shift is a core electron's binding energy, as XPS sees it, less its element's mean in the perfect cell. An initial-state shift has no hole, and is that of the depth of r²SCAN's 1s level, for the metals too. A shift with the hole comes from the cost in total energy of taking an electron from one atom's O 1s, In 3d, Ga 2p or Zn 2p shell and out of the cell, while the valence electrons relax, without spin, and the atoms and the other core electrons are held. That cost less the 1s level's depth is set against its mean over eight O, or two atoms of that metal, drawn at random from the perfect cell, and the difference is added to the initial-state shift. A defect's cell is aligned with the perfect one on the levels of the half of the atoms that lie furthest from the defect. The atoms described are any hydroxyl's O, the nearest metal to any H on metal and, where electrons are trapped, the nearby metal or pair of metals whose spheres gain most s electrons in r²SCAN. Beside an H, those must also match the metals that hold the electrons in our DFT code. If that leaves no O or no metal, the most changed one is added, which is that within 4 Å whose 1s level the defect moves most, up or down. In, Ga and Zn count as bonded to O within 2.65, 2.35 and 2.5 Å, and to H within 2.45, 2.2 and 2.25, and H to O within 1.3. An initial-state shift can have the wrong sign beside a defect: in our first 450 or so defects, r²SCAN's hole added 0.4 to 1.0 eV at a hydroxyl, and took 0.3 to 1.0 eV from a metal with trapped electrons, 0.2 ± 0.1 from a hydride's metal and 0.1 ± 0.2 from an O beside a vacancy. Beside a charged defect that was alone, with no free carriers, the shifts would be roughly 0.2 eV higher for each positive charge and lower for each negative one, which can be 100% of them, and that isn't added. The few drawn atoms leave the zero of the shifts with a hole unsure by about 0.04 eV, or 8% of a shift of 0.5 eV. In five defects' cells, a cutoff of 600 eV or four k-points moved r²SCAN's shifts by at most 0.01 eV, or 2% of their mean size. Between gases, such shifts were within about 5% of those of PySCF with all electrons, though each metal had only two or three gases. No larger cell was tried, and no second code has repeated a film. Against hydroxyls' measured O 1s shifts in eight crystalline hydroxides and oxyhydroxides, r²SCAN's were 14% (0.16 eV) off on average, mostly too small, which passes our bar of 25%. LAK's and HSE06's were 12% off. In amorphous InGaZnO₄, ZnGa₂O₄ and ZnAl₂O₄, seven separations of O 1s from a metal's line, less the same in that metal's own oxide, were 92% (0.23 eV) off in r²SCAN, which misses that bar, though the sources themselves scatter by 0.1 to 0.3 eV. The shifts of metal–metal bonds in GaSe and InSe had the right sign and were 33% too small, but are too few for a test. No shift at a vacancy or a hydride was checked."], "members": [{"member": "cell 1, site 112", "note": "Its form leaves a lasting rearrangement of the film.", "r²SCAN": 0.0}, {"member": "cell 1, site 117", "r²SCAN": 1.0}, {"member": "cell 1, site 143", "note": "Its form lies over another that a wider search found at its site.", "r²SCAN": 0.0}, {"member": "cell 1, site 143, from a later search", "r²SCAN": 0.0}, {"member": "cell 1, site 152", "r²SCAN": 1.0}, {"member": "cell 2, site 126", "note": "Its form lies over another that a wider search found at its site.", "r²SCAN": 3.0}, {"member": "cell 2, site 127", "note": "Its form leaves a lasting rearrangement of the film.", "r²SCAN": 1.0}, {"member": "cell 2, site 155", "r²SCAN": 1.0}, {"member": "cell 2, site 161", "r²SCAN": 0.0}, {"member": "cell 3, site 121", "r²SCAN": 1.0}, {"member": "cell 3, site 135", "r²SCAN": 0.0}, {"member": "cell 3, site 151", "note": "Its form leaves a lasting rearrangement of the film.", "r²SCAN": 1.0}, {"member": "cell 3, site 74", "note": "Its form leaves a lasting rearrangement of the film. Its form lies over another that a wider search found at its site.", "r²SCAN": 0.0}, {"member": "cell 4, site 109", "r²SCAN": 0.0}, {"member": "cell 4, site 117", "note": "Its form leaves a lasting rearrangement of the film.", "r²SCAN": 1.0}, {"member": "cell 4, site 155", "r²SCAN": 1.0}, {"member": "cell 4, site 84", "note": "Its form lies over another that a wider search found at its site.", "r²SCAN": 4.0}, {"member": "cell 5, site 106", "note": "Its form leaves a lasting rearrangement of the film.", "r²SCAN": 0.0}, {"member": "cell 5, site 154", "r²SCAN": 0.0}, {"member": "cell 5, site 73", "r²SCAN": 1.0}, {"member": "cell 5, site 88", "note": "Its form leaves a lasting rearrangement of the film.", "r²SCAN": 2.0}, {"member": "cell 6, site 119", "r²SCAN": 3.0}, {"member": "cell 6, site 121", "r²SCAN": 0.0}, {"member": "cell 6, site 136", "r²SCAN": -1.0}, {"member": "cell 6, site 148", "note": "Its form leaves a lasting rearrangement of the film.", "r²SCAN": 1.0}, {"member": "cell 7, site 115", "r²SCAN": 0.0}, {"member": "cell 7, site 161", "r²SCAN": 1.0}, {"member": "cell 7, site 72", "note": "Its form lies over another that a wider search found at its site.", "r²SCAN": 0.0}, {"member": "cell 7, site 72, from a later search", "note": "Its form leaves a lasting rearrangement of the film.", "r²SCAN": 0.0}, {"member": "cell 7, site 80", "note": "Its form leaves a lasting rearrangement of the film. Its form lies over another that a wider search found at its site.", "r²SCAN": 0.0}]}, {"quantity": "the In 3d shift of a metal with a share of the trapped electrons at charge 0, with the hole, in eV", "methods_and_checks": ["Plane-wave PAW DFT in VASP 6.6.1, with the potentials In_d, Ga_d_GW, Zn, O and H, at 450 eV, in a periodic amorphous cell of about 72 metal atoms, made self-consistent at the one k-point (¼, ¼, ¼). Each run begins with a rough one in PBEsol, which in a charged cell gives a BRMIX warning, as it starts from neutral atoms. Every run is a single point at a structure that r²SCAN relaxed in our DFT code, in a cell that a learned potential had quenched. A defect's structure is a minimum from a search about one site. It needn't be the lowest there, nor its charge the stable one. The cell has one defect for about 100 O, and a uniform background cancels any charge. Its O are matched to the perfect film's by the least movement, which also names any vacant site, and a distance from the defect is from the nearest of that site and its H. r²SCAN and LAK are meta-GGAs, and HSE06 is a screened hybrid. A shift is a core electron's binding energy, as XPS sees it, less its element's mean in the perfect cell. An initial-state shift has no hole, and is that of the depth of r²SCAN's 1s level, for the metals too. A shift with the hole comes from the cost in total energy of taking an electron from one atom's O 1s, In 3d, Ga 2p or Zn 2p shell and out of the cell, while the valence electrons relax, without spin, and the atoms and the other core electrons are held. That cost less the 1s level's depth is set against its mean over eight O, or two atoms of that metal, drawn at random from the perfect cell, and the difference is added to the initial-state shift. A defect's cell is aligned with the perfect one on the levels of the half of the atoms that lie furthest from the defect. The atoms described are any hydroxyl's O, the nearest metal to any H on metal and, where electrons are trapped, the nearby metal or pair of metals whose spheres gain most s electrons in r²SCAN. Beside an H, those must also match the metals that hold the electrons in our DFT code. If that leaves no O or no metal, the most changed one is added, which is that within 4 Å whose 1s level the defect moves most, up or down. In, Ga and Zn count as bonded to O within 2.65, 2.35 and 2.5 Å, and to H within 2.45, 2.2 and 2.25, and H to O within 1.3. An initial-state shift can have the wrong sign beside a defect: in our first 450 or so defects, r²SCAN's hole added 0.4 to 1.0 eV at a hydroxyl, and took 0.3 to 1.0 eV from a metal with trapped electrons, 0.2 ± 0.1 from a hydride's metal and 0.1 ± 0.2 from an O beside a vacancy. Beside a charged defect that was alone, with no free carriers, the shifts would be roughly 0.2 eV higher for each positive charge and lower for each negative one, which can be 100% of them, and that isn't added. The few drawn atoms leave the zero of the shifts with a hole unsure by about 0.04 eV, or 8% of a shift of 0.5 eV. In five defects' cells, a cutoff of 600 eV or four k-points moved r²SCAN's shifts by at most 0.01 eV, or 2% of their mean size. Between gases, such shifts were within about 5% of those of PySCF with all electrons, though each metal had only two or three gases. No larger cell was tried, and no second code has repeated a film. Against hydroxyls' measured O 1s shifts in eight crystalline hydroxides and oxyhydroxides, r²SCAN's were 14% (0.16 eV) off on average, mostly too small, which passes our bar of 25%. LAK's and HSE06's were 12% off. In amorphous InGaZnO₄, ZnGa₂O₄ and ZnAl₂O₄, seven separations of O 1s from a metal's line, less the same in that metal's own oxide, were 92% (0.23 eV) off in r²SCAN, which misses that bar, though the sources themselves scatter by 0.1 to 0.3 eV. The shifts of metal–metal bonds in GaSe and InSe had the right sign and were 33% too small, but are too few for a test. No shift at a vacancy or a hydride was checked."], "members": [{"note": "Its form leaves a lasting rearrangement of the film.", "r²SCAN": -0.43, "LAK": -0.4, "HSE06": -0.49}, {"member": "cell 1, site 117, In 20 (5 O)", "note": "Its form is shallow in r²SCAN, and may ionise in a larger cell.", "r²SCAN": -0.39, "LAK": -0.4, "HSE06": -0.47}, {"member": "cell 1, site 143, In 17 (3 O)", "note": "Its form leaves a lasting rearrangement of the film.", "r²SCAN": -0.03, "LAK": -0.06, "HSE06": 0.01}, {"member": "cell 1, site 152, In 5 (5 O)", "note": "Its form is shallow in r²SCAN, and may ionise in a larger cell.", "r²SCAN": -0.68, "LAK": -0.74, "HSE06": -0.8}, {"r²SCAN": -0.72, "LAK": -0.77, "HSE06": -0.85}, {"member": "cell 2, site 127, In 0 (5 O)", "note": "Its form is shallow in r²SCAN, and may ionise in a larger cell.", "r²SCAN": -0.64, "LAK": -0.7, "HSE06": -0.78}, {"member": "cell 2, site 155, In 14 (4 O)", "note": "Its form is shallow in r²SCAN, and may ionise in a larger cell. Its form leaves a lasting rearrangement of the film.", "r²SCAN": -0.47, "LAK": -0.48, "HSE06": -0.61}, {"r²SCAN": -0.33, "LAK": -0.39, "HSE06": -0.4}, {"r²SCAN": -0.27, "LAK": -0.29, "HSE06": -0.28}, {"r²SCAN": -0.37, "LAK": -0.35, "HSE06": -0.44}, {"r²SCAN": -0.6, "LAK": -0.64, "HSE06": -0.64}, {"member": "cell 3, site 74, In 9 (4 O)", "r²SCAN": -0.41, "LAK": -0.43, "HSE06": -0.47}, {"member": "cell 4, site 117, In 17 (4 O)", "r²SCAN": -0.01, "LAK": 0.03, "HSE06": -0.01}, {"member": "cell 4, site 155, In 19 (4 O)", "note": "Its form is shallow in r²SCAN, and may ionise in a larger cell.", "r²SCAN": -0.71, "LAK": -0.68, "HSE06": -0.84}, {"member": "cell 5, site 154, In 9 (4 O)", "note": "Its form is shallow in r²SCAN, and may ionise in a larger cell. Its form leaves a lasting rearrangement of the film.", "r²SCAN": -0.64, "LAK": -0.66, "HSE06": -0.78}, {"member": "cell 5, site 73, In 21 (4 O)", "r²SCAN": -0.35, "LAK": -0.36, "HSE06": -0.38}, {"member": "cell 5, site 73, In 8 (4 O)", "r²SCAN": -0.1, "LAK": -0.1, "HSE06": -0.1}, {"member": "cell 5, site 88, In 19 (4 O)", "r²SCAN": -0.22, "LAK": -0.24, "HSE06": -0.25}, {"member": "cell 6, site 119, In 10 (4 O)", "note": "Its form is shallow in r²SCAN, and may ionise in a larger cell.", "r²SCAN": -0.7, "LAK": -0.73, "HSE06": -0.91}, {"r²SCAN": -0.57, "LAK": -0.61, "HSE06": -0.7}, {"member": "cell 6, site 136, In 14 (4 O)", "r²SCAN": -0.11, "LAK": -0.11, "HSE06": -0.15}, {"note": "Its form leaves a lasting rearrangement of the film.", "r²SCAN": -0.59, "LAK": -0.64, "HSE06": -0.69}, {"r²SCAN": -0.32, "LAK": -0.29, "HSE06": -0.35}, {"r²SCAN": -0.29, "LAK": -0.29, "HSE06": -0.33}], "agreement": {"margin": 0.05, "all methods": {"on_each_member's_sign": {"agree": 22, "disagree": 0, "too_close_to_tell": 2}, "on_each_pair's_order": {"agree": 222, "disagree": 0, "too_close_to_tell": 54}}, "LAK against r²SCAN": {"on_each_member's_sign": {"agree": 22, "disagree": 0, "too_close_to_tell": 2}, "on_each_pair's_order": {"agree": 224, "disagree": 0, "too_close_to_tell": 52}, "mean_difference": -0.0158, "mean_absolute_difference_as_percent_of_the_mean_size": 6.8, "mean_absolute_difference_in_changes_between_members_as_percent_of_their_mean_size": 13.7}, "HSE06 against r²SCAN": {"on_each_member's_sign": {"agree": 22, "disagree": 0, "too_close_to_tell": 2}, "on_each_pair's_order": {"agree": 237, "disagree": 0, "too_close_to_tell": 39}, "mean_difference": -0.0733, "mean_absolute_difference_as_percent_of_the_mean_size": 18.5, "mean_absolute_difference_in_changes_between_members_as_percent_of_their_mean_size": 26.5}}}, {"quantity": "the O 1s shift of the most changed O within 4 Å at charge 0, with the hole, in eV", "methods_and_checks": ["Plane-wave PAW DFT in VASP 6.6.1, with the potentials In_d, Ga_d_GW, Zn, O and H, at 450 eV, in a periodic amorphous cell of about 72 metal atoms, made self-consistent at the one k-point (¼, ¼, ¼). Each run begins with a rough one in PBEsol, which in a charged cell gives a BRMIX warning, as it starts from neutral atoms. Every run is a single point at a structure that r²SCAN relaxed in our DFT code, in a cell that a learned potential had quenched. A defect's structure is a minimum from a search about one site. It needn't be the lowest there, nor its charge the stable one. The cell has one defect for about 100 O, and a uniform background cancels any charge. Its O are matched to the perfect film's by the least movement, which also names any vacant site, and a distance from the defect is from the nearest of that site and its H. r²SCAN and LAK are meta-GGAs, and HSE06 is a screened hybrid. A shift is a core electron's binding energy, as XPS sees it, less its element's mean in the perfect cell. An initial-state shift has no hole, and is that of the depth of r²SCAN's 1s level, for the metals too. A shift with the hole comes from the cost in total energy of taking an electron from one atom's O 1s, In 3d, Ga 2p or Zn 2p shell and out of the cell, while the valence electrons relax, without spin, and the atoms and the other core electrons are held. That cost less the 1s level's depth is set against its mean over eight O, or two atoms of that metal, drawn at random from the perfect cell, and the difference is added to the initial-state shift. A defect's cell is aligned with the perfect one on the levels of the half of the atoms that lie furthest from the defect. The atoms described are any hydroxyl's O, the nearest metal to any H on metal and, where electrons are trapped, the nearby metal or pair of metals whose spheres gain most s electrons in r²SCAN. Beside an H, those must also match the metals that hold the electrons in our DFT code. If that leaves no O or no metal, the most changed one is added, which is that within 4 Å whose 1s level the defect moves most, up or down. In, Ga and Zn count as bonded to O within 2.65, 2.35 and 2.5 Å, and to H within 2.45, 2.2 and 2.25, and H to O within 1.3. An initial-state shift can have the wrong sign beside a defect: in our first 450 or so defects, r²SCAN's hole added 0.4 to 1.0 eV at a hydroxyl, and took 0.3 to 1.0 eV from a metal with trapped electrons, 0.2 ± 0.1 from a hydride's metal and 0.1 ± 0.2 from an O beside a vacancy. Beside a charged defect that was alone, with no free carriers, the shifts would be roughly 0.2 eV higher for each positive charge and lower for each negative one, which can be 100% of them, and that isn't added. The few drawn atoms leave the zero of the shifts with a hole unsure by about 0.04 eV, or 8% of a shift of 0.5 eV. In five defects' cells, a cutoff of 600 eV or four k-points moved r²SCAN's shifts by at most 0.01 eV, or 2% of their mean size. Between gases, such shifts were within about 5% of those of PySCF with all electrons, though each metal had only two or three gases. No larger cell was tried, and no second code has repeated a film. Against hydroxyls' measured O 1s shifts in eight crystalline hydroxides and oxyhydroxides, r²SCAN's were 14% (0.16 eV) off on average, mostly too small, which passes our bar of 25%. LAK's and HSE06's were 12% off. In amorphous InGaZnO₄, ZnGa₂O₄ and ZnAl₂O₄, seven separations of O 1s from a metal's line, less the same in that metal's own oxide, were 92% (0.23 eV) off in r²SCAN, which misses that bar, though the sources themselves scatter by 0.1 to 0.3 eV. The shifts of metal–metal bonds in GaSe and InSe had the right sign and were 33% too small, but are too few for a test. No shift at a vacancy or a hydride was checked."], "members": [{"note": "Its form leaves a lasting rearrangement of the film.", "r²SCAN": 0.29, "LAK": 0.25, "HSE06": 0.28}, {"note": "Its form is shallow in r²SCAN, and may ionise in a larger cell.", "r²SCAN": -1.06, "LAK": -1.11, "HSE06": -1.14}, {"member": "cell 1, site 143, O 113 (In2Ga)", "note": "Its form leaves a lasting rearrangement of the film.", "r²SCAN": 0.01, "LAK": 0.05, "HSE06": 0.02}, {"member": "cell 1, site 152, O 140 (In3Zn)", "note": "Its form is shallow in r²SCAN, and may ionise in a larger cell.", "r²SCAN": 0.28, "LAK": 0.26, "HSE06": 0.26}, {"r²SCAN": -0.59, "LAK": -0.59, "HSE06": -0.58}, {"member": "cell 2, site 127, O 138 (Ga2Zn2)", "note": "Its form is shallow in r²SCAN, and may ionise in a larger cell.", "r²SCAN": -0.15, "LAK": -0.21, "HSE06": -0.2}, {"note": "Its form is shallow in r²SCAN, and may ionise in a larger cell. Its form leaves a lasting rearrangement of the film.", "r²SCAN": -0.4, "LAK": -0.42, "HSE06": -0.44}, {"r²SCAN": -0.34, "LAK": -0.33, "HSE06": -0.35}, {"r²SCAN": 0.0, "LAK": -0.01, "HSE06": -0.04}, {"r²SCAN": -0.12, "LAK": -0.15, "HSE06": -0.12}, {"member": "cell 3, site 74, O 73 (GaZn3)", "r²SCAN": 0.03, "LAK": -0.02, "HSE06": -0.02}, {"r²SCAN": -0.18, "LAK": -0.18, "HSE06": -0.2}, {"member": "cell 4, site 117, O 73 (In2Zn2)", "r²SCAN": -0.34, "LAK": -0.34, "HSE06": -0.36}, {"member": "cell 4, site 155, O 104 (InGaZn2)", "note": "Its form is shallow in r²SCAN, and may ionise in a larger cell.", "r²SCAN": 0.62, "LAK": 0.59, "HSE06": 0.6}, {"member": "cell 4, site 84, O 84 (In2Ga)", "r²SCAN": 0.17, "LAK": 0.17, "HSE06": 0.15}, {"r²SCAN": -0.67, "LAK": -0.69, "HSE06": -0.75}, {"member": "cell 5, site 154, O 141 (InGaZn2)", "note": "Its form is shallow in r²SCAN, and may ionise in a larger cell. Its form leaves a lasting rearrangement of the film.", "r²SCAN": 0.48, "LAK": 0.49, "HSE06": 0.51}, {"member": "cell 5, site 73, O 116 (In2Zn2)", "r²SCAN": -0.74, "LAK": -0.76, "HSE06": -0.78}, {"member": "cell 5, site 88, O 150 (Zn4)", "r²SCAN": 0.18, "LAK": 0.15, "HSE06": 0.17}, {"member": "cell 6, site 119, O 92 (InZn3)", "note": "Its form is shallow in r²SCAN, and may ionise in a larger cell.", "r²SCAN": -0.38, "LAK": -0.44, "HSE06": -0.47}, {"r²SCAN": 0.12, "LAK": 0.11}, {"member": "cell 6, site 136, O 127 (In2Zn)", "r²SCAN": -0.34, "LAK": -0.34, "HSE06": -0.36}, {"note": "Its form leaves a lasting rearrangement of the film.", "r²SCAN": -1.12, "LAK": -1.14, "HSE06": -1.15}, {"r²SCAN": -0.15, "HSE06": -0.15}, {"r²SCAN": 0.41, "LAK": 0.37, "HSE06": 0.42}, {"member": "cell 7, site 72, O 147 (In4)", "r²SCAN": 0.0, "LAK": 0.01, "HSE06": 0.04}, {"member": "cell 7, site 80, O 133 (InGaZn2)", "LAK": 0.16, "HSE06": 0.2}]}, {"quantity": "the O 1s shift of the most changed O within 4 Å at charge +2, with the hole, in eV", "methods_and_checks": ["Plane-wave PAW DFT in VASP 6.6.1, with the potentials In_d, Ga_d_GW, Zn, O and H, at 450 eV, in a periodic amorphous cell of about 72 metal atoms, made self-consistent at the one k-point (¼, ¼, ¼). Each run begins with a rough one in PBEsol, which in a charged cell gives a BRMIX warning, as it starts from neutral atoms. Every run is a single point at a structure that r²SCAN relaxed in our DFT code, in a cell that a learned potential had quenched. A defect's structure is a minimum from a search about one site. It needn't be the lowest there, nor its charge the stable one. The cell has one defect for about 100 O, and a uniform background cancels any charge. Its O are matched to the perfect film's by the least movement, which also names any vacant site, and a distance from the defect is from the nearest of that site and its H. r²SCAN and LAK are meta-GGAs, and HSE06 is a screened hybrid. A shift is a core electron's binding energy, as XPS sees it, less its element's mean in the perfect cell. An initial-state shift has no hole, and is that of the depth of r²SCAN's 1s level, for the metals too. A shift with the hole comes from the cost in total energy of taking an electron from one atom's O 1s, In 3d, Ga 2p or Zn 2p shell and out of the cell, while the valence electrons relax, without spin, and the atoms and the other core electrons are held. That cost less the 1s level's depth is set against its mean over eight O, or two atoms of that metal, drawn at random from the perfect cell, and the difference is added to the initial-state shift. A defect's cell is aligned with the perfect one on the levels of the half of the atoms that lie furthest from the defect. The atoms described are any hydroxyl's O, the nearest metal to any H on metal and, where electrons are trapped, the nearby metal or pair of metals whose spheres gain most s electrons in r²SCAN. Beside an H, those must also match the metals that hold the electrons in our DFT code. If that leaves no O or no metal, the most changed one is added, which is that within 4 Å whose 1s level the defect moves most, up or down. In, Ga and Zn count as bonded to O within 2.65, 2.35 and 2.5 Å, and to H within 2.45, 2.2 and 2.25, and H to O within 1.3. An initial-state shift can have the wrong sign beside a defect: in our first 450 or so defects, r²SCAN's hole added 0.4 to 1.0 eV at a hydroxyl, and took 0.3 to 1.0 eV from a metal with trapped electrons, 0.2 ± 0.1 from a hydride's metal and 0.1 ± 0.2 from an O beside a vacancy. Beside a charged defect that was alone, with no free carriers, the shifts would be roughly 0.2 eV higher for each positive charge and lower for each negative one, which can be 100% of them, and that isn't added. The few drawn atoms leave the zero of the shifts with a hole unsure by about 0.04 eV, or 8% of a shift of 0.5 eV. In five defects' cells, a cutoff of 600 eV or four k-points moved r²SCAN's shifts by at most 0.01 eV, or 2% of their mean size. Between gases, such shifts were within about 5% of those of PySCF with all electrons, though each metal had only two or three gases. No larger cell was tried, and no second code has repeated a film. Against hydroxyls' measured O 1s shifts in eight crystalline hydroxides and oxyhydroxides, r²SCAN's were 14% (0.16 eV) off on average, mostly too small, which passes our bar of 25%. LAK's and HSE06's were 12% off. In amorphous InGaZnO₄, ZnGa₂O₄ and ZnAl₂O₄, seven separations of O 1s from a metal's line, less the same in that metal's own oxide, were 92% (0.23 eV) off in r²SCAN, which misses that bar, though the sources themselves scatter by 0.1 to 0.3 eV. The shifts of metal–metal bonds in GaSe and InSe had the right sign and were 33% too small, but are too few for a test. No shift at a vacancy or a hydride was checked."], "members": [{"note": "Its form leaves a lasting rearrangement of the film.", "r²SCAN": 0.2, "LAK": 0.21, "HSE06": 0.21}, {"member": "cell 1, site 117, O 118 (InZn3)", "r²SCAN": 0.04, "LAK": 0.03, "HSE06": 0.04}, {"member": "cell 1, site 143, O 99 (Zn4)", "note": "Its form lies over another that a wider search found at its site.", "r²SCAN": -0.26, "LAK": -0.3, "HSE06": -0.29}, {"member": "cell 1, site 143, from a later search, O 79 (InZn3)", "r²SCAN": -0.58, "LAK": -0.61, "HSE06": -0.6}, {"member": "cell 1, site 152, O 140 (In3Zn)", "r²SCAN": 0.81, "LAK": 0.83, "HSE06": 0.86}, {"note": "Its form lies over another that a wider search found at its site.", "r²SCAN": 1.17, "LAK": 1.22, "HSE06": 1.23}, {"member": "cell 2, site 127, O 72 (In2Zn2)", "note": "Its form leaves a lasting rearrangement of the film.", "r²SCAN": 0.2, "HSE06": 0.27}, {"member": "cell 2, site 155, O 100 (InZn3)", "r²SCAN": 0.41, "LAK": 0.41, "HSE06": 0.41}, {"r²SCAN": -0.01, "LAK": 0.02, "HSE06": 0.02}, {"r²SCAN": 1.16, "LAK": 1.16, "HSE06": 1.26}, {"member": "cell 3, site 135, O 135 (In3Zn)", "r²SCAN": -0.05, "LAK": -0.04, "HSE06": -0.03}, {"note": "Its form leaves a lasting rearrangement of the film.", "r²SCAN": 0.55, "LAK": 0.56, "HSE06": 0.57}, {"member": "cell 3, site 74, O 128 (InZn3)", "note": "Its form leaves a lasting rearrangement of the film. Its form lies over another that a wider search found at its site.", "r²SCAN": 0.64, "LAK": 0.66, "HSE06": 0.64}, {"r²SCAN": 0.36, "LAK": 0.36, "HSE06": 0.37}, {"member": "cell 4, site 117, O 100 (Zn3)", "note": "Its form leaves a lasting rearrangement of the film.", "r²SCAN": -0.57, "LAK": -0.61, "HSE06": -0.62}, {"member": "cell 4, site 155, O 104 (InGaZn2)", "r²SCAN": 0.74, "LAK": 0.73, "HSE06": 0.75}, {"member": "cell 4, site 84, O 75 (InZn3)", "note": "Its form lies over another that a wider search found at its site.", "r²SCAN": 0.34, "LAK": 0.34, "HSE06": 0.34}, {"note": "Its form leaves a lasting rearrangement of the film.", "r²SCAN": 0.28, "LAK": 0.32, "HSE06": 0.36}, {"member": "cell 5, site 154, O 157 (Ga2Zn)", "r²SCAN": 0.43, "LAK": 0.45, "HSE06": 0.47}, {"member": "cell 5, site 73, O 100 (In2GaZn2)", "HSE06": 0.23}, {"member": "cell 5, site 88, O 102 (Zn4)", "note": "Its form leaves a lasting rearrangement of the film.", "r²SCAN": 0.68, "LAK": 0.69, "HSE06": 0.71}, {"member": "cell 6, site 119, O 80 (In3Ga)", "r²SCAN": 0.68, "LAK": 0.74, "HSE06": 0.74}, {"r²SCAN": 0.35, "LAK": 0.39, "HSE06": 0.35}, {"member": "cell 6, site 136, O 95 (In2Ga)", "r²SCAN": 0.46, "LAK": 0.51, "HSE06": 0.51}, {"note": "Its form leaves a lasting rearrangement of the film.", "r²SCAN": 0.39, "LAK": 0.43, "HSE06": 0.42}, {"r²SCAN": -0.18, "LAK": -0.2, "HSE06": -0.18}, {"r²SCAN": 0.47, "LAK": 0.49, "HSE06": 0.56}, {"member": "cell 7, site 72, O 150 (GaZn3)", "note": "Its form lies over another that a wider search found at its site.", "r²SCAN": 0.41, "LAK": 0.42, "HSE06": 0.42}, {"member": "cell 7, site 72, from a later search, O 127 (InGaZn2)", "note": "Its form leaves a lasting rearrangement of the film.", "r²SCAN": 0.33, "LAK": 0.35, "HSE06": 0.36}, {"member": "cell 7, site 80, O 133 (InGaZn2)", "note": "Its form leaves a lasting rearrangement of the film. Its form lies over another that a wider search found at its site.", "r²SCAN": 0.46, "LAK": 0.47, "HSE06": 0.49}]}, {"quantity": "the Zn 2p shift of the most changed metal within 4 Å at charge +2, with the hole, in eV", "methods_and_checks": ["Plane-wave PAW DFT in VASP 6.6.1, with the potentials In_d, Ga_d_GW, Zn, O and H, at 450 eV, in a periodic amorphous cell of about 72 metal atoms, made self-consistent at the one k-point (¼, ¼, ¼). Each run begins with a rough one in PBEsol, which in a charged cell gives a BRMIX warning, as it starts from neutral atoms. Every run is a single point at a structure that r²SCAN relaxed in our DFT code, in a cell that a learned potential had quenched. A defect's structure is a minimum from a search about one site. It needn't be the lowest there, nor its charge the stable one. The cell has one defect for about 100 O, and a uniform background cancels any charge. Its O are matched to the perfect film's by the least movement, which also names any vacant site, and a distance from the defect is from the nearest of that site and its H. r²SCAN and LAK are meta-GGAs, and HSE06 is a screened hybrid. A shift is a core electron's binding energy, as XPS sees it, less its element's mean in the perfect cell. An initial-state shift has no hole, and is that of the depth of r²SCAN's 1s level, for the metals too. A shift with the hole comes from the cost in total energy of taking an electron from one atom's O 1s, In 3d, Ga 2p or Zn 2p shell and out of the cell, while the valence electrons relax, without spin, and the atoms and the other core electrons are held. That cost less the 1s level's depth is set against its mean over eight O, or two atoms of that metal, drawn at random from the perfect cell, and the difference is added to the initial-state shift. A defect's cell is aligned with the perfect one on the levels of the half of the atoms that lie furthest from the defect. The atoms described are any hydroxyl's O, the nearest metal to any H on metal and, where electrons are trapped, the nearby metal or pair of metals whose spheres gain most s electrons in r²SCAN. Beside an H, those must also match the metals that hold the electrons in our DFT code. If that leaves no O or no metal, the most changed one is added, which is that within 4 Å whose 1s level the defect moves most, up or down. In, Ga and Zn count as bonded to O within 2.65, 2.35 and 2.5 Å, and to H within 2.45, 2.2 and 2.25, and H to O within 1.3. An initial-state shift can have the wrong sign beside a defect: in our first 450 or so defects, r²SCAN's hole added 0.4 to 1.0 eV at a hydroxyl, and took 0.3 to 1.0 eV from a metal with trapped electrons, 0.2 ± 0.1 from a hydride's metal and 0.1 ± 0.2 from an O beside a vacancy. Beside a charged defect that was alone, with no free carriers, the shifts would be roughly 0.2 eV higher for each positive charge and lower for each negative one, which can be 100% of them, and that isn't added. The few drawn atoms leave the zero of the shifts with a hole unsure by about 0.04 eV, or 8% of a shift of 0.5 eV. In five defects' cells, a cutoff of 600 eV or four k-points moved r²SCAN's shifts by at most 0.01 eV, or 2% of their mean size. Between gases, such shifts were within about 5% of those of PySCF with all electrons, though each metal had only two or three gases. No larger cell was tried, and no second code has repeated a film. Against hydroxyls' measured O 1s shifts in eight crystalline hydroxides and oxyhydroxides, r²SCAN's were 14% (0.16 eV) off on average, mostly too small, which passes our bar of 25%. LAK's and HSE06's were 12% off. In amorphous InGaZnO₄, ZnGa₂O₄ and ZnAl₂O₄, seven separations of O 1s from a metal's line, less the same in that metal's own oxide, were 92% (0.23 eV) off in r²SCAN, which misses that bar, though the sources themselves scatter by 0.1 to 0.3 eV. The shifts of metal–metal bonds in GaSe and InSe had the right sign and were 33% too small, but are too few for a test. No shift at a vacancy or a hydride was checked."], "members": [{"note": "Its form leaves a lasting rearrangement of the film.", "r²SCAN": 0.7, "LAK": 0.77, "HSE06": 0.75}, {"member": "cell 1, site 143, Zn 50 (4 O)", "note": "Its form lies over another that a wider search found at its site.", "LAK": 0.12, "HSE06": 0.15}, {"member": "cell 1, site 143, from a later search, Zn 59 (4 O)", "r²SCAN": -0.39, "LAK": -0.43, "HSE06": -0.39}, {"member": "cell 1, site 152, Zn 61 (3 O)", "r²SCAN": 1.15, "LAK": 1.16, "HSE06": 1.24}, {"member": "cell 2, site 127, Zn 71 (4 O)", "note": "Its form leaves a lasting rearrangement of the film.", "r²SCAN": 0.88, "LAK": 0.92, "HSE06": 0.92}, {"member": "cell 3, site 74, Zn 54 (3 O)", "note": "Its form leaves a lasting rearrangement of the film. Its form lies over another that a wider search found at its site.", "r²SCAN": 0.53, "LAK": 0.49, "HSE06": 0.57}, {"r²SCAN": 0.75, "LAK": 0.72, "HSE06": 0.85}, {"member": "cell 4, site 117, Zn 49 (4 O)", "note": "Its form leaves a lasting rearrangement of the film.", "r²SCAN": -0.53, "LAK": -0.58, "HSE06": -0.5}, {"member": "cell 4, site 155, Zn 40 (4 O)", "r²SCAN": 0.69, "LAK": 0.69, "HSE06": 0.76}, {"member": "cell 4, site 84, Zn 59 (4 O)", "note": "Its form lies over another that a wider search found at its site.", "r²SCAN": 0.6, "LAK": 0.65, "HSE06": 0.65}, {"member": "cell 5, site 154, Zn 67 (4 O)", "r²SCAN": 0.1, "LAK": 0.11, "HSE06": 0.11}, {"member": "cell 5, site 73, Zn 59 (5 O)", "r²SCAN": 0.23, "LAK": 0.27, "HSE06": 0.24}, {"member": "cell 5, site 88, Zn 62 (4 O)", "note": "Its form leaves a lasting rearrangement of the film.", "r²SCAN": 0.5, "LAK": 0.52, "HSE06": 0.54}, {"note": "Its form leaves a lasting rearrangement of the film.", "r²SCAN": 0.37, "LAK": 0.38, "HSE06": 0.39}, {"member": "cell 7, site 72, Zn 52 (4 O)", "note": "Its form lies over another that a wider search found at its site.", "r²SCAN": 0.15, "LAK": 0.15, "HSE06": 0.17}, {"member": "cell 7, site 72, from a later search, Zn 41 (4 O)", "note": "Its form leaves a lasting rearrangement of the film.", "r²SCAN": 0.36, "LAK": 0.39, "HSE06": 0.37}, {"member": "cell 7, site 80, Zn 50 (3 O)", "note": "Its form leaves a lasting rearrangement of the film. Its form lies over another that a wider search found at its site.", "r²SCAN": 0.49, "LAK": 0.5, "HSE06": 0.51}]}, {"quantity": "the In 3d shift of the most changed metal within 4 Å at charge +2, with the hole, in eV", "methods_and_checks": ["Plane-wave PAW DFT in VASP 6.6.1, with the potentials In_d, Ga_d_GW, Zn, O and H, at 450 eV, in a periodic amorphous cell of about 72 metal atoms, made self-consistent at the one k-point (¼, ¼, ¼). Each run begins with a rough one in PBEsol, which in a charged cell gives a BRMIX warning, as it starts from neutral atoms. Every run is a single point at a structure that r²SCAN relaxed in our DFT code, in a cell that a learned potential had quenched. A defect's structure is a minimum from a search about one site. It needn't be the lowest there, nor its charge the stable one. The cell has one defect for about 100 O, and a uniform background cancels any charge. Its O are matched to the perfect film's by the least movement, which also names any vacant site, and a distance from the defect is from the nearest of that site and its H. r²SCAN and LAK are meta-GGAs, and HSE06 is a screened hybrid. A shift is a core electron's binding energy, as XPS sees it, less its element's mean in the perfect cell. An initial-state shift has no hole, and is that of the depth of r²SCAN's 1s level, for the metals too. A shift with the hole comes from the cost in total energy of taking an electron from one atom's O 1s, In 3d, Ga 2p or Zn 2p shell and out of the cell, while the valence electrons relax, without spin, and the atoms and the other core electrons are held. That cost less the 1s level's depth is set against its mean over eight O, or two atoms of that metal, drawn at random from the perfect cell, and the difference is added to the initial-state shift. A defect's cell is aligned with the perfect one on the levels of the half of the atoms that lie furthest from the defect. The atoms described are any hydroxyl's O, the nearest metal to any H on metal and, where electrons are trapped, the nearby metal or pair of metals whose spheres gain most s electrons in r²SCAN. Beside an H, those must also match the metals that hold the electrons in our DFT code. If that leaves no O or no metal, the most changed one is added, which is that within 4 Å whose 1s level the defect moves most, up or down. In, Ga and Zn count as bonded to O within 2.65, 2.35 and 2.5 Å, and to H within 2.45, 2.2 and 2.25, and H to O within 1.3. An initial-state shift can have the wrong sign beside a defect: in our first 450 or so defects, r²SCAN's hole added 0.4 to 1.0 eV at a hydroxyl, and took 0.3 to 1.0 eV from a metal with trapped electrons, 0.2 ± 0.1 from a hydride's metal and 0.1 ± 0.2 from an O beside a vacancy. Beside a charged defect that was alone, with no free carriers, the shifts would be roughly 0.2 eV higher for each positive charge and lower for each negative one, which can be 100% of them, and that isn't added. The few drawn atoms leave the zero of the shifts with a hole unsure by about 0.04 eV, or 8% of a shift of 0.5 eV. In five defects' cells, a cutoff of 600 eV or four k-points moved r²SCAN's shifts by at most 0.01 eV, or 2% of their mean size. Between gases, such shifts were within about 5% of those of PySCF with all electrons, though each metal had only two or three gases. No larger cell was tried, and no second code has repeated a film. Against hydroxyls' measured O 1s shifts in eight crystalline hydroxides and oxyhydroxides, r²SCAN's were 14% (0.16 eV) off on average, mostly too small, which passes our bar of 25%. LAK's and HSE06's were 12% off. In amorphous InGaZnO₄, ZnGa₂O₄ and ZnAl₂O₄, seven separations of O 1s from a metal's line, less the same in that metal's own oxide, were 92% (0.23 eV) off in r²SCAN, which misses that bar, though the sources themselves scatter by 0.1 to 0.3 eV. The shifts of metal–metal bonds in GaSe and InSe had the right sign and were 33% too small, but are too few for a test. No shift at a vacancy or a hydride was checked."], "members": [{"member": "cell 1, site 117, In 18 (5 O)", "r²SCAN": -0.1, "HSE06": -0.06}, {"note": "Its form lies over another that a wider search found at its site.", "r²SCAN": 0.06, "LAK": 0.01, "HSE06": 0.08}, {"member": "cell 2, site 155, In 3 (5 O)", "r²SCAN": -0.06, "LAK": -0.1, "HSE06": -0.05}, {"r²SCAN": 0.51, "LAK": 0.5, "HSE06": 0.55}, {"r²SCAN": 1.2, "LAK": 1.2, "HSE06": 1.46}, {"member": "cell 3, site 135, In 20 (4 O)", "r²SCAN": 0.53, "LAK": 0.51, "HSE06": 0.6}, {"note": "Its form leaves a lasting rearrangement of the film.", "r²SCAN": 0.38, "LAK": 0.36, "HSE06": 0.46}, {"note": "Its form leaves a lasting rearrangement of the film.", "r²SCAN": 0.42, "LAK": 0.47, "HSE06": 0.48}, {"member": "cell 6, site 119, In 10 (6 O)", "r²SCAN": 0.61, "LAK": 0.64, "HSE06": 0.63}, {"r²SCAN": 0.25, "LAK": 0.24, "HSE06": 0.29}, {"member": "cell 6, site 136, In 4 (5 O)", "r²SCAN": 0.11, "LAK": 0.1, "HSE06": 0.12}, {"r²SCAN": 0.32, "LAK": 0.34, "HSE06": 0.37}, {"r²SCAN": 0.29, "LAK": 0.3, "HSE06": 0.38}]}, {"quantity": "the Ga 2p shift of a metal with a share of the trapped electrons at charge 0, with the hole, in eV", "methods_and_checks": ["Plane-wave PAW DFT in VASP 6.6.1, with the potentials In_d, Ga_d_GW, Zn, O and H, at 450 eV, in a periodic amorphous cell of about 72 metal atoms, made self-consistent at the one k-point (¼, ¼, ¼). Each run begins with a rough one in PBEsol, which in a charged cell gives a BRMIX warning, as it starts from neutral atoms. Every run is a single point at a structure that r²SCAN relaxed in our DFT code, in a cell that a learned potential had quenched. A defect's structure is a minimum from a search about one site. It needn't be the lowest there, nor its charge the stable one. The cell has one defect for about 100 O, and a uniform background cancels any charge. Its O are matched to the perfect film's by the least movement, which also names any vacant site, and a distance from the defect is from the nearest of that site and its H. r²SCAN and LAK are meta-GGAs, and HSE06 is a screened hybrid. A shift is a core electron's binding energy, as XPS sees it, less its element's mean in the perfect cell. An initial-state shift has no hole, and is that of the depth of r²SCAN's 1s level, for the metals too. A shift with the hole comes from the cost in total energy of taking an electron from one atom's O 1s, In 3d, Ga 2p or Zn 2p shell and out of the cell, while the valence electrons relax, without spin, and the atoms and the other core electrons are held. That cost less the 1s level's depth is set against its mean over eight O, or two atoms of that metal, drawn at random from the perfect cell, and the difference is added to the initial-state shift. A defect's cell is aligned with the perfect one on the levels of the half of the atoms that lie furthest from the defect. The atoms described are any hydroxyl's O, the nearest metal to any H on metal and, where electrons are trapped, the nearby metal or pair of metals whose spheres gain most s electrons in r²SCAN. Beside an H, those must also match the metals that hold the electrons in our DFT code. If that leaves no O or no metal, the most changed one is added, which is that within 4 Å whose 1s level the defect moves most, up or down. In, Ga and Zn count as bonded to O within 2.65, 2.35 and 2.5 Å, and to H within 2.45, 2.2 and 2.25, and H to O within 1.3. An initial-state shift can have the wrong sign beside a defect: in our first 450 or so defects, r²SCAN's hole added 0.4 to 1.0 eV at a hydroxyl, and took 0.3 to 1.0 eV from a metal with trapped electrons, 0.2 ± 0.1 from a hydride's metal and 0.1 ± 0.2 from an O beside a vacancy. Beside a charged defect that was alone, with no free carriers, the shifts would be roughly 0.2 eV higher for each positive charge and lower for each negative one, which can be 100% of them, and that isn't added. The few drawn atoms leave the zero of the shifts with a hole unsure by about 0.04 eV, or 8% of a shift of 0.5 eV. In five defects' cells, a cutoff of 600 eV or four k-points moved r²SCAN's shifts by at most 0.01 eV, or 2% of their mean size. Between gases, such shifts were within about 5% of those of PySCF with all electrons, though each metal had only two or three gases. No larger cell was tried, and no second code has repeated a film. Against hydroxyls' measured O 1s shifts in eight crystalline hydroxides and oxyhydroxides, r²SCAN's were 14% (0.16 eV) off on average, mostly too small, which passes our bar of 25%. LAK's and HSE06's were 12% off. In amorphous InGaZnO₄, ZnGa₂O₄ and ZnAl₂O₄, seven separations of O 1s from a metal's line, less the same in that metal's own oxide, were 92% (0.23 eV) off in r²SCAN, which misses that bar, though the sources themselves scatter by 0.1 to 0.3 eV. The shifts of metal–metal bonds in GaSe and InSe had the right sign and were 33% too small, but are too few for a test. No shift at a vacancy or a hydride was checked."], "members": [{"member": "cell 1, site 152, Ga 32 (3 O)", "note": "Its form is shallow in r²SCAN, and may ionise in a larger cell.", "r²SCAN": -1.28, "LAK": -1.42, "HSE06": -1.41}, {"member": "cell 2, site 127, Ga 27 (4 O)", "note": "Its form is shallow in r²SCAN, and may ionise in a larger cell.", "r²SCAN": -0.55, "LAK": -0.61, "HSE06": -0.63}, {"r²SCAN": -0.5, "LAK": -0.52, "HSE06": -0.54}, {"r²SCAN": -0.55, "LAK": -0.56, "HSE06": -0.58}, {"r²SCAN": -0.37, "LAK": -0.4, "HSE06": -0.41}, {"member": "cell 7, site 72, Ga 31 (3 O)", "r²SCAN": -0.59, "LAK": -0.61, "HSE06": -0.66}, {"member": "cell 7, site 80, Ga 33 (3 O)", "r²SCAN": -0.37, "LAK": -0.39, "HSE06": -0.43}], "agreement": {"margin": 0.05, "all methods": {"on_each_member's_sign": {"agree": 7, "disagree": 0}, "on_each_pair's_order": {"agree": 15, "disagree": 0, "too_close_to_tell": 6}}, "LAK against r²SCAN": {"on_each_member's_sign": {"agree": 7, "disagree": 0}, "on_each_pair's_order": {"agree": 15, "disagree": 0, "too_close_to_tell": 6}, "mean_difference": -0.0429, "mean_absolute_difference_as_percent_of_the_mean_size": 7.1, "mean_absolute_difference_in_changes_between_members_as_percent_of_their_mean_size": 14.9}, "HSE06 against r²SCAN": {"on_each_member's_sign": {"agree": 7, "disagree": 0}, "on_each_pair's_order": {"agree": 15, "disagree": 0, "too_close_to_tell": 6}, "mean_difference": -0.0643, "mean_absolute_difference_as_percent_of_the_mean_size": 10.7, "mean_absolute_difference_in_changes_between_members_as_percent_of_their_mean_size": 12.7}}}, {"quantity": "the Zn 2p shift of a metal with a share of the trapped electrons at charge 0, with the hole, in eV", "methods_and_checks": ["Plane-wave PAW DFT in VASP 6.6.1, with the potentials In_d, Ga_d_GW, Zn, O and H, at 450 eV, in a periodic amorphous cell of about 72 metal atoms, made self-consistent at the one k-point (¼, ¼, ¼). Each run begins with a rough one in PBEsol, which in a charged cell gives a BRMIX warning, as it starts from neutral atoms. Every run is a single point at a structure that r²SCAN relaxed in our DFT code, in a cell that a learned potential had quenched. A defect's structure is a minimum from a search about one site. It needn't be the lowest there, nor its charge the stable one. The cell has one defect for about 100 O, and a uniform background cancels any charge. Its O are matched to the perfect film's by the least movement, which also names any vacant site, and a distance from the defect is from the nearest of that site and its H. r²SCAN and LAK are meta-GGAs, and HSE06 is a screened hybrid. A shift is a core electron's binding energy, as XPS sees it, less its element's mean in the perfect cell. An initial-state shift has no hole, and is that of the depth of r²SCAN's 1s level, for the metals too. A shift with the hole comes from the cost in total energy of taking an electron from one atom's O 1s, In 3d, Ga 2p or Zn 2p shell and out of the cell, while the valence electrons relax, without spin, and the atoms and the other core electrons are held. That cost less the 1s level's depth is set against its mean over eight O, or two atoms of that metal, drawn at random from the perfect cell, and the difference is added to the initial-state shift. A defect's cell is aligned with the perfect one on the levels of the half of the atoms that lie furthest from the defect. The atoms described are any hydroxyl's O, the nearest metal to any H on metal and, where electrons are trapped, the nearby metal or pair of metals whose spheres gain most s electrons in r²SCAN. Beside an H, those must also match the metals that hold the electrons in our DFT code. If that leaves no O or no metal, the most changed one is added, which is that within 4 Å whose 1s level the defect moves most, up or down. In, Ga and Zn count as bonded to O within 2.65, 2.35 and 2.5 Å, and to H within 2.45, 2.2 and 2.25, and H to O within 1.3. An initial-state shift can have the wrong sign beside a defect: in our first 450 or so defects, r²SCAN's hole added 0.4 to 1.0 eV at a hydroxyl, and took 0.3 to 1.0 eV from a metal with trapped electrons, 0.2 ± 0.1 from a hydride's metal and 0.1 ± 0.2 from an O beside a vacancy. Beside a charged defect that was alone, with no free carriers, the shifts would be roughly 0.2 eV higher for each positive charge and lower for each negative one, which can be 100% of them, and that isn't added. The few drawn atoms leave the zero of the shifts with a hole unsure by about 0.04 eV, or 8% of a shift of 0.5 eV. In five defects' cells, a cutoff of 600 eV or four k-points moved r²SCAN's shifts by at most 0.01 eV, or 2% of their mean size. Between gases, such shifts were within about 5% of those of PySCF with all electrons, though each metal had only two or three gases. No larger cell was tried, and no second code has repeated a film. Against hydroxyls' measured O 1s shifts in eight crystalline hydroxides and oxyhydroxides, r²SCAN's were 14% (0.16 eV) off on average, mostly too small, which passes our bar of 25%. LAK's and HSE06's were 12% off. In amorphous InGaZnO₄, ZnGa₂O₄ and ZnAl₂O₄, seven separations of O 1s from a metal's line, less the same in that metal's own oxide, were 92% (0.23 eV) off in r²SCAN, which misses that bar, though the sources themselves scatter by 0.1 to 0.3 eV. The shifts of metal–metal bonds in GaSe and InSe had the right sign and were 33% too small, but are too few for a test. No shift at a vacancy or a hydride was checked."], "members": [{"member": "cell 2, site 155, Zn 60 (3 O)", "note": "Its form is shallow in r²SCAN, and may ionise in a larger cell. Its form leaves a lasting rearrangement of the film.", "r²SCAN": 0.14, "LAK": 0.08, "HSE06": 0.08}, {"HSE06": -0.15}, {"member": "cell 4, site 84, Zn 42 (2 O)", "r²SCAN": 0.12, "LAK": 0.07, "HSE06": 0.05}, {"member": "cell 4, site 84, Zn 59 (3 O)", "r²SCAN": 0.01, "LAK": -0.02, "HSE06": -0.05}, {"member": "cell 5, site 88, Zn 62 (2 O)", "r²SCAN": 0.61, "LAK": 0.58, "HSE06": 0.6}, {"r²SCAN": 0.17, "LAK": 0.08, "HSE06": 0.09}, {"note": "Its form leaves a lasting rearrangement of the film.", "r²SCAN": 0.02, "LAK": -0.08, "HSE06": -0.02}]}]}